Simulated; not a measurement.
{"formula": "TlIO2Cl2", "space_group": "Cmcm", "property": "band gap", "method": {"name": "HSE06, without phonons or spin–orbit coupling, but for the values that name the coupling", "program": "dft", "known_error": "In our tests on 150 semiconductors to which it gave 1 to 4 eV, HSE06 missed the measured gap by 0.3 eV on average, and was up to about 1 eV too narrow in ionic ones."}, "notes": ["HSE06's band edges were sought on its k-mesh, at points where the ground state's bands lie at or near their edges, and where its own levels pointed to a narrower gap. So a place that symmetry doesn't fix is usually taken from those bands, and is only rough.", "The change that spin–orbit coupling makes to the gap is from HSE06 made self-consistent with it.", "In our tests on five halides of Tl or Pb, HSE06's gap with the coupling was 0.4 to 1.0 eV narrower than the measured one.", "Coordinates of k are in the reciprocal axes of the conventional cell."], "structure": {"cell": {"a": 10.042, "b": 8.009, "c": 7.537}, "sites": [["Tl", "4a", 0, 0, 0], ["I", "4c", 0, 0.4725, 0.25], ["Cl", "8g", 0.2468, 0.0018, 0.25], ["O", "8f", 0, 0.33, 0.0661]], "relaxed_in": "r²SCAN+rVV10", "starting_structure": "a calculated one from the Open Quantum Materials Database"}, "values": {"band_gap_eV": 1.99, "gap_type": "indirect", "valence_top_at": "near k = (0, 0, 0.21)", "conduction_bottom_at": "near k = (0.5, 0, 0)", "least_direct_gap_eV": 2.62, "least_direct_gap_at": "zone-boundary point k = (0.5, 0.5, 0)", "band_gap_with_spin_orbit_eV": 1.9, "least_direct_gap_with_spin_orbit_eV": 2.51}, "ground_state": {"method": "r²SCAN+rVV10", "program": "dft", "energy_above_hull_meV_per_atom": 117, "band_gap_eV": 1.54, "band_gap_with_spin_orbit_eV": 1.45, "magnetic_order": "none"}, "run_times": {"this_property": ["HSE06 single point with band energies, 2 runs (12 atoms): 7 s (3×3×3 k-mesh, bands at 3 k-points) and 8 s (45 k-points, bands at 4 k-points) on 16 vCPUs (AMD EPYC).", "HSE06+SOC single point with band energies (12 atoms, 3×3×3 k-mesh, bands at 3 k-points): 94 s on 16 vCPUs (Intel Xeon).", "Together these used 29 vCPU-minutes."]}}